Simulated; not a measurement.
{"formula": "Ba3AsN", "space_group": "P6_3/mmc", "property": "electric field gradients and quadrupole couplings", "method": {"name": "r²SCAN+rVV10", "program": "dft", "known_error": "In our tests on 74 crystals, 83 quadrupole couplings of various elements lay typically 10% from the measured ones, and within 25% four times in five, though small ones can be far off."}, "notes": ["The gradients are for atoms at rest. Vzz is the tensor's principal value of largest size. A coupling is the size of eQVzz/h, for the isotope's tabulated quadrupole moment Q (Stone, IAEA, INDC(NDS)-0833, 2021)."], "caution": "The crystal's structure or ground state is in some doubt; see the notes after the results.", "values": {"sites": {"Ba": {"Vzz_1e21_V_per_m2": -6.9, "asymmetry": 0.53, "isotope": "137Ba", "quadrupole_coupling_size_MHz": 39.4, "highest_NQR_line_MHz": 20.6}, "As": {"Vzz_1e21_V_per_m2": 2.92, "asymmetry": 0.0, "Vzz_axis": "along c", "isotope": "75As", "quadrupole_coupling_size_MHz": 21.9, "highest_NQR_line_MHz": 11.0}, "N": {"Vzz_1e21_V_per_m2": -0.59, "asymmetry": 0.0, "isotope": "14N", "quadrupole_coupling_size_MHz": 0.29, "highest_NQR_line_MHz": 0.217}}}, "structure": {"cell": {"a": 7.27, "c": 6.51}, "sites": [["Ba", "6h", 0.8351, 0.6702, 0.25], ["As", "2c", "1/3", "2/3", 0.25], ["N", "2a", 0, 0, 0]], "relaxed_in": "r²SCAN+rVV10", "starting_structure": "a calculated one from the Open Quantum Materials Database"}, "ground_state": {"method": "r²SCAN+rVV10", "program": "dft", "energy_above_hull_meV_per_atom": 0, "magnetic_order": "none"}, "notes_on_the_results": {"notes": ["By Löwdin's projections, As's p orbital along the axis of Vzz holds 1.34 electrons, and the two across it 1.34 each on average. These counts move charge from anions to cations, so they compare only between sites with like neighbours, and to about 0.03 electron. In our tests an imbalance of under 0.2 electron followed the gradient poorly.", "The remaining notes are on the crystal's structure and ground state.", "At its size, the gap in r²SCAN+rVV10 is typically 20 to 40% too narrow, by our tests, and can be under half the real one."]}, "run_times": {"this_property": ["r²SCAN+rVV10 single point with electric field gradients (10 atoms, 150 k-points): 15 s on 4 vCPUs (AMD EPYC).", "r²SCAN+rVV10 single point (10 atoms, 150 k-points): 21 s on 4 vCPUs (AMD EPYC).", "Together these used 2.4 vCPU-minutes."]}}